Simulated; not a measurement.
{"formula": "Y4PSe2", "space_group": "R-3m", "property": "Bader charges", "method": {"name": "r²SCAN+rVV10, with Bader's analysis of the density", "program": "our DFT code", "known_error": "In our tests on over 100 crystals, our DFT code's and VASP's mean charges of an element differed by 0.01 e in the median, and by about 0.3 e at most, in perchlorates, where our DFT code's match a calculation with all the electrons."}, "notes": ["Sites are numbered by element in the order of the structure's list, and are given only where an element's atoms differ by 0.05 e or more.", "A Bader charge is not an oxidation state: in a salt it's usually smaller, and in an alloy it also counts how the atoms share the space.", "Our own script averages the atoms' charges, and gives any maximum of the density on a bond between two like atoms of a non-metal or metalloid to those atoms.", "Electrons between the atoms, as in an electride, count as an atom's unless the density has a maximum there.", "The remaining notes are on the crystal's structure and ground state.", "r²SCAN+rVV10 can give a metal moments that are too large, or that the real one lacks, and can choose the wrong order."], "caution": "The crystal's structure or ground state is in some doubt; see the notes after the results.", "structure": {"cell": {"a": 3.947, "c": 39.36}, "sites": [["Y", "6c", 0, 0, 0.1311], ["Y", "6c", 0, 0, 0.2939], ["P", "3a", 0, 0, 0], ["Se", "6c", 0, 0, 0.4191]], "relaxed_in": "r²SCAN+rVV10", "starting_structure": "a calculated one from the Alexandria database"}, "values": {"mean_charges_e": {"Y": 1.28, "P": -2.03, "Se": -1.55}, "charges_of_unlike_sites_e": {"Y1": 0.8, "Y2": 1.76}, "mean_basin_volumes_Å3": {"Y": 21.2, "P": 29.5, "Se": 31.3}}, "ground_state": {"method": "r²SCAN+rVV10", "program": "our DFT code", "energy_above_hull_meV_per_atom": 19, "magnetic_order": "antiferromagnetic", "kind_of_order_is_decided_in_this_method": false}, "notes_on_the_results": {"notes": ["The remaining notes are on the crystal's structure and ground state.", "The magnetic order is undecided, since the lowest states are too close to rank with confidence."]}, "run_times": {"this_property": ["Our DFT code, r²SCAN+rVV10 single point with Bader charges (14 atoms, 361 k-points, spin-polarised): 54 s on 16 vCPUs (AMD EPYC)."]}}